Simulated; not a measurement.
{"formula": "Fe3Pd6Pt", "space_group": "P2_1/m", "property": "plasma frequency and Fermi velocity", "method": {"name": "r²SCAN", "program": "The DFT code and BoltzTraP2 26.3.1", "known_error": "In our tests on 28 metals, its plasma frequencies missed the measured ones by 13% in the median and were mostly too high, most of all in the magnets Fe and FeSn, at 1.7 and 2.6 times the measured."}, "notes": ["BoltzTraP2 interpolated the bands from 4005 irreducible k-points. The sums over the Fermi surface are at 300 K, without spin–orbit coupling. The plasma frequency is Drude's, unscreened. All electrons are taken to have one mean free path λ, which isn't calculated. Correlations that make electrons heavier are left out.", "These are the figures of the magnetic order that is given, and can change much with that order.", "The remaining notes are on the crystal's structure and ground state.", "r²SCAN puts the magnetic metals Cr, Fe and Co too low in energy beside many of their compounds, so one that has been made can seem unstable, most of all where that element is among its competing phases.", "r²SCAN can give a metal moments that are too large, or that the real one lacks, and can choose the wrong order."], "values": {"plasma_frequency_eV": 3.92, "rms_fermi_velocity_1e5_m_per_s": 4.01, "resistivity_times_mean_free_path_1e-16_ohm_m2": 18.3, "lowest_plasma_frequency_eV": 3.78, "highest_plasma_frequency_eV": 4.15, "resistivity_times_mean_free_path_along_best_axis_1e-16_ohm_m2": 15.8, "resistivity_times_mean_free_path_along_worst_axis_1e-16_ohm_m2": 21.2, "spin_polarisation_of_current_percent": 80}, "structure": {"cell": {"a": 7.211, "b": 4.468, "c": 9.593, "beta": 111.05}, "sites": [["Fe", "2e", 0.0809, 0.25, 0.2256], ["Fe", "2e", 0.2914, 0.25, 0.0205], ["Fe", "2e", 0.6813, 0.25, 0.6146], ["Pd", "2e", 0.0811, 0.25, 0.7307], ["Pd", "2e", 0.3004, 0.25, 0.5262], ["Pd", "2e", 0.465, 0.25, 0.3137], ["Pd", "2e", 0.4951, 0.25, 0.8336], ["Pd", "2e", 0.6959, 0.25, 0.129], ["Pd", "2e", 0.8948, 0.25, 0.9272], ["Pt", "2e", 0.8914, 0.25, 0.4305]], "relaxed_in": "r²SCAN", "starting_structure": "a calculated one from the Alexandria database"}, "ground_state": {"method": "r²SCAN", "program": "dft", "energy_above_hull_meV_per_atom": 68, "magnetic_order": "ferromagnetic"}, "notes_on_the_results": {"notes": ["The plasma frequency is 4.15 eV at 4° from c, 3.82 at 4° from the normal to the bc plane and 3.78 along b, with a root mean square of 3.92.", "The resistivity times λ is 15.8 × 10⁻¹⁶ Ω m² at 2° from the normal to the ab plane, 18.7 along b and 21.2 at 2° from a, with a harmonic mean of 18.3.", "The mean plasma frequency is 3.72 eV for the majority spin and 1.24 eV for the minority spin, which add in squares. In these sums the two spins have 0.13 and 0.39 states per eV and atom, with root-mean-square velocities of 7.52 and 1.47 × 10⁵ m/s. With one relaxation time, the current's spin polarisation is 80%, in favour of the majority spin."]}, "run_times": {"this_property": ["r²SCAN single point with band energies, 42 runs (20 atoms, 320 k-points, spin-polarised): from 48 s (bands at 80 k-points) to 6.6 min (bands at 191 k-points) on 16 vCPUs, summing to 71 min.", "BoltzTraP2, band interpolation and Boltzmann transport, 4 runs (20 atoms, 23 bands): from 14 s (80 irreducible k-points) to 28 s (1,473 irreducible k-points) on 4 vCPUs (AMD EPYC), summing to 77 s.", "BoltzTraP2, band interpolation and Boltzmann transport (20 atoms, 23 bands, 4,005 irreducible k-points): 58 s on 32 vCPUs (Intel Xeon).", "Together these used 19 vCPU-hours."]}}